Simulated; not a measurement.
{"formula": "Fe2RhGe", "space_group": "F-43m", "property": "Bader charges", "method": {"name": "r²SCAN, with Bader's analysis of the density", "program": "our DFT code", "known_error": "In our tests on over 100 crystals, our DFT code's and VASP's mean charges of an element differed by 0.01 e in the median, and by about 0.3 e at most, in perchlorates, where our DFT code's match a calculation with all the electrons."}, "notes": ["Sites are numbered by element in the order of the structure's list, and are given only where an element's atoms differ by 0.05 e or more.", "A Bader charge is not an oxidation state: in a salt it's usually smaller, and in an alloy it also counts how the atoms share the space.", "Our own script averages the atoms' charges, and gives any maximum of the density on a bond between two like atoms of a non-metal or metalloid to those atoms.", "Electrons between the atoms, as in an electride, count as an atom's unless the density has a maximum there.", "The remaining notes are on the crystal's structure and ground state.", "r²SCAN puts the magnetic metals Cr, Fe and Co too low in energy beside many of their compounds, so one that has been made can seem unstable, most of all where that element is among its competing phases.", "r²SCAN can give a metal moments that are too large, or that the real one lacks, and can choose the wrong order."], "structure": {"cell": {"a": 5.879}, "sites": [["Fe", "4a", 0, 0, 0], ["Fe", "4c", 0.25, 0.25, 0.25], ["Rh", "4b", 0.5, 0.5, 0.5], ["Ge", "4d", 0.75, 0.75, 0.75]], "relaxed_in": "r²SCAN", "starting_structure": "a calculated one from the Open Quantum Materials Database"}, "values": {"mean_charges_e": {"Fe": 0.34, "Rh": -0.74, "Ge": 0.06}, "charges_of_unlike_sites_e": {"Fe1": 0.18, "Fe2": 0.5}, "mean_basin_volumes_Å3": {"Fe": 10.8, "Rh": 15.9, "Ge": 13.3}}, "ground_state": {"method": "r²SCAN", "program": "our DFT code", "energy_above_hull_meV_per_atom": 62, "magnetic_order": "ferromagnetic"}, "run_times": {"this_property": ["Our DFT code, r²SCAN single point with Bader charges (4 atoms, 16×16×16 k-mesh, spin-polarised): 52 s on 4 vCPUs (AMD EPYC)."]}}